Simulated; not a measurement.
{"formula": "Eu2CuO4", "space_group": "I4/mmm", "property": "band gap", "method": {"name": "HSE06, without phonons or spin–orbit coupling", "program": "dft", "known_error": "In our tests on 44 magnetic insulators of 3d metals, HSE06 missed the measured gap, mostly an edge of absorption, by 0.7 eV on average, and was usually too wide."}, "notes": ["Whether the gap is direct is judged in the zone of the magnetic cell, which is twice as large as the crystal's primitive cell and folds its bands.", "HSE06 can hold up moments and open a false gap in a compound of more than divalent copper that is really a metal.", "HSE06 with spin–orbit coupling isn't set up here for magnets.", "Spin–orbit coupling, which is left out, splits a partly filled f shell, and may change this gap markedly.", "The remaining notes are on the crystal's structure and ground state.", "r²SCAN puts Eu's filled 4f levels too high, which narrows the gap of a compound of divalent Eu or closes it, and its volume can be 5% too small. It also binds trivalent Eu too weakly, by about 0.6 eV for each Eu atom beyond its usual error, in our test against measurement.", "r²SCAN can choose the wrong magnetic order, or give one to a crystal that really has none."], "caution": "The crystal's structure or ground state is in some doubt; see the notes after the results.", "structure": {"cell": {"a": 3.885, "c": 11.935}, "sites": [["Eu", "4e", 0, 0, 0.3515], ["Cu", "2a", 0, 0, 0], ["O", "4c", 0, 0.5, 0], ["O", "4d", 0, 0.5, 0.25]], "relaxed_in": "r²SCAN", "starting_structure": "a calculated one from the Materials Project"}, "values": {"band_gap_eV": 2.5, "gap_type": "indirect", "least_direct_gap_eV": 2.89, "band_gap_with_spin_orbit_eV": null}, "measured": ["Measured: band gap 1.7 eV."], "ground_state": {"method": "r²SCAN", "program": "dft", "energy_above_hull_meV_per_atom": 0, "band_gap_eV": 0.22, "magnetic_order": "antiferromagnetic"}, "notes_on_the_results": {"notes": ["The remaining notes are on the crystal's structure and ground state.", "Its Eu has a moment of about 6 μB, which marks it as trivalent, or nearly so. The real trivalent ion has no moment in its ground state, since its orbital moment, which is left out here, cancels its spin. r²SCAN also puts its one empty majority-spin 4f level at or just above the Fermi level, which closes any real gap or makes it far too narrow."]}, "run_times": {"this_property": ["HSE06 single point with band energies (14 atoms, 36 k-points, bands at 10 k-points, spin-polarised): 27 s on 16 vCPUs (AMD EPYC)."]}}